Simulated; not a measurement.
{"formula": "TaS2", "space_group": "R3m", "property": "a calculation that gave no result", "of": {"calculation": "a core-hole calculation", "settings": {"element": "S", "functional": "hse06"}}, "method": {"name": "a core-hole calculation in HSE06, for the crystal as relaxed in r²SCAN+rVV10", "program": "dft"}, "notes": ["The remaining notes are on the crystal's structure and ground state.", "The magnetic orders were compared without spin–orbit coupling, which is strong on Ta, and can change which is lowest."], "caution": "The crystal's structure or ground state is in some doubt; see the notes after the results.", "structure": {"cell": {"a": 3.327, "c": 18.452}, "sites": [["Ta", "3a", 0, 0, 0], ["S", "3a", 0, 0, 0.2491], ["S", "3a", 0, 0, 0.4178]], "relaxed_in": "r²SCAN+rVV10", "starting_structure": "a calculated one from the Materials Project"}, "ground_state": {"method": "r²SCAN+rVV10", "program": "dft", "energy_above_hull_meV_per_atom": 0, "magnetic_order": "ferromagnetic", "kind_of_order_is_decided_in_this_method": false}, "notes_on_the_results": {"notes": ["The DFT code gave no binding energy, since with the hole the supercell's moments or occupations changed by more than it allows for a hole.", "The remaining notes are on the crystal's structure and ground state.", "The magnetic order is undecided, since the lowest states are too close to rank with confidence. DFT often gives a metal weak moments that the real one lacks, so this one's may not be real."]}, "run_times": {"this_calculation": ["HSE06 single point (3 atoms, 512 k-points, spin-polarised): 1.9 min on 16 vCPUs (AMD EPYC).", "HSE06 ΔSCF core-level binding energy from a ground state and a core-hole run, with its final state rejected (48 atoms, 32 k-points, spin-polarised): 63 min on 32 vCPUs (Intel Xeon).", "Together these used 34 vCPU-hours."]}}